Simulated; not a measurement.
{"series": "OH on the dangling bonds in a stack of HfSiO₄ on Si(001)", "what_changes": "the site", "about": "These values are gathered from the members' own records, and the series may have further members that aren't given here. A pair of members is compared in the methods that have both. The methods disagree on it if two put it in opposite orders, each by more than any stated margin, and it's otherwise too close to tell if one is within that margin. Signs are counted likewise. A percentage is null where the mean size is within the margin. Agreement between methods doesn't show that they're right.", "quantities": [{"quantity": "the binding energy against the free atoms or radicals, in eV, with the Fermi level at mid-gap in Si", "methods_and_checks": ["Plane-wave PAW DFT, with waves that fade out about a cutoff of 510 eV and end at 561, the one k-point (¼, ¼, ¼) and 0.01 eV of Gaussian smearing. The meta-GGA r²SCAN and the screened hybrid HSE06 each relaxed all the atoms, at a fixed lattice. The learned potential PET-MAD proposed the forms. Each defect is in its lowest held charge, and a group such as OH is whole unless a note says otherwise. A layer's band edges are calculated apart, in the same functional on a k-mesh, and lined up by the potential at its inner atoms. They are the bulk material's, and lack a thin layer's confinement, though a monolayer's are those of the lone sheet. A crystal's have r²SCAN's shift from spin–orbit coupling, which nothing else has, and a glass's lie in the tails of its bands. Against 10 measured activation energies of H₂'s reaction with dangling bonds and of the H's loss, with zero-point terms, HSE06 was 0.35 eV off on average (16% of their size). That missed our marks, but beat predicting no change between like cases. The others' mean misses were: HISS 0.36 eV (17%), r²SCAN 0.39 eV (18%). At the Si and Ge of a channel, its barriers counted from H₂ in the gas were on average 0.33 eV too low (21%), and its energies to free an H atom 0.48 eV too high (18%). Some of the measured barriers count from H₂ dissolved in the oxide, which could move that first error by 0.1 eV (6%) either way. Those are all in Si, SiGe, SiC or SiO₂, and no other material's, passivant's or step's energy was checked. r²SCAN's anharmonic X–H stretches were on average 2.6% from 12 measured ones, some of them on free surfaces. That failed our check, as it did no better between like cases than predicting no change. Against 10 measured levels of dangling bonds at Si and SiC under SiO₂, HSE06 was 0.58 eV off on average (28% of the gap). That failed our check, as it did no better between like cases than predicting no change. On Si its +1/0 levels were on average 0.31 eV too low (28%), and its 0/−1 levels 0.13 eV too high (12%). On SiC those of a C adatom over a second-layer C, which may not be the measured centre, were 2.01 eV too high (62%). Against 46 measured levels of main-group defects in bulk crystals, placed in the middle of such stacks' channels, HSE06 gave a value for 43, and was 0.13 eV off on average (7% of the gap). That missed our marks, but beat predicting no change between like cases. Against 24 measured levels of transition metals placed likewise, HSE06 was 0.18 eV off on average (13% of the gap). That passed our check. Against 9 measured levels in insulators, which are less surely assigned, HSE06 gave a value for 7, and was 0.54 eV off on average (8% of the insulator's calculated gap), mostly too low. That missed our marks, but beat predicting no change between like cases. Against 36 measured valence offsets at insulators, HSE06 was 0.73 eV off on average (36% of their size), mostly too low. That missed our marks, but beat predicting no change between like cases. HSE06's isotropic hyperfine couplings were a median of 22% from 9 measured ones. That missed our marks, but beat predicting no change between like cases."], "members": [{"member": "a dangling bond on Si, backed by three Si, at H114, 0.7 Å into the Si from interface 1, the upper (001) face of Si under HfSiO₄", "note": "The stack was built round an H atom at this site, so a larger passivant may have less room than one that was there as the insulator grew.", "HSE06": 4.49, "HISS": 4.58, "r²SCAN": 4.58}, {"member": "a dangling bond on Si, backed by three Si, at H126, 0.6 Å into the Si from interface 2, the lower (001) face of Si under HfSiO₄", "note": "The stack was built round an H atom at this site, so a larger passivant may have less room than one that was there as the insulator grew.", "HSE06": 4.71, "HISS": 4.79, "r²SCAN": 4.8}, {"member": "a dangling bond on Si, backed by two Si and one O, at H108, 0.7 Å into the Si from interface 1, the upper (001) face of Si under HfSiO₄", "note": "The stack was built round an H atom at this site, so a larger passivant may have less room than one that was there as the insulator grew.", "HSE06": 4.91, "HISS": 5.02, "r²SCAN": 5.02}, {"member": "a dangling bond on Si, backed by two Si and one O, at H120, 0.6 Å into the Si from interface 2, the lower (001) face of Si under HfSiO₄", "note": "The stack was built round an H atom at this site, so a larger passivant may have less room than one that was there as the insulator grew. Bare: In r²SCAN charge −1 lies 1.27 eV lower, by its relaxation alone, once the defect has moved to a site nearby, which isn't counted here.", "HSE06": 4.85, "HISS": 4.97, "r²SCAN": 4.94}], "agreement": {"margin": 0.05, "all methods": {"on_each_member's_sign": {"agree": 4, "disagree": 0}, "on_each_pair's_order": {"agree": 5, "disagree": 0, "too_close_to_tell": 1}}, "HISS against HSE06": {"on_each_member's_sign": {"agree": 4, "disagree": 0}, "on_each_pair's_order": {"agree": 5, "disagree": 0, "too_close_to_tell": 1}, "mean_difference": 0.1, "mean_absolute_difference_as_percent_of_the_mean_size": 2.1, "mean_absolute_difference_in_changes_between_members_as_percent_of_their_mean_size": 10.0}, "r²SCAN against HSE06": {"on_each_member's_sign": {"agree": 4, "disagree": 0}, "on_each_pair's_order": {"agree": 6, "disagree": 0}, "mean_difference": 0.095, "mean_absolute_difference_as_percent_of_the_mean_size": 2.0, "mean_absolute_difference_in_changes_between_members_as_percent_of_their_mean_size": 4.3}}}, {"quantity": "the energy that passivation takes up, in eV, with atoms exchanged with their elements and the Fermi level at mid-gap in Si", "methods_and_checks": ["Plane-wave PAW DFT, with waves that fade out about a cutoff of 510 eV and end at 561, the one k-point (¼, ¼, ¼) and 0.01 eV of Gaussian smearing. The meta-GGA r²SCAN and the screened hybrid HSE06 each relaxed all the atoms, at a fixed lattice. The learned potential PET-MAD proposed the forms. Each defect is in its lowest held charge, and a group such as OH is whole unless a note says otherwise. A layer's band edges are calculated apart, in the same functional on a k-mesh, and lined up by the potential at its inner atoms. They are the bulk material's, and lack a thin layer's confinement, though a monolayer's are those of the lone sheet. A crystal's have r²SCAN's shift from spin–orbit coupling, which nothing else has, and a glass's lie in the tails of its bands. Against 10 measured activation energies of H₂'s reaction with dangling bonds and of the H's loss, with zero-point terms, HSE06 was 0.35 eV off on average (16% of their size). That missed our marks, but beat predicting no change between like cases. The others' mean misses were: HISS 0.36 eV (17%), r²SCAN 0.39 eV (18%). At the Si and Ge of a channel, its barriers counted from H₂ in the gas were on average 0.33 eV too low (21%), and its energies to free an H atom 0.48 eV too high (18%). Some of the measured barriers count from H₂ dissolved in the oxide, which could move that first error by 0.1 eV (6%) either way. Those are all in Si, SiGe, SiC or SiO₂, and no other material's, passivant's or step's energy was checked. r²SCAN's anharmonic X–H stretches were on average 2.6% from 12 measured ones, some of them on free surfaces. That failed our check, as it did no better between like cases than predicting no change. Against 10 measured levels of dangling bonds at Si and SiC under SiO₂, HSE06 was 0.58 eV off on average (28% of the gap). That failed our check, as it did no better between like cases than predicting no change. On Si its +1/0 levels were on average 0.31 eV too low (28%), and its 0/−1 levels 0.13 eV too high (12%). On SiC those of a C adatom over a second-layer C, which may not be the measured centre, were 2.01 eV too high (62%). Against 46 measured levels of main-group defects in bulk crystals, placed in the middle of such stacks' channels, HSE06 gave a value for 43, and was 0.13 eV off on average (7% of the gap). That missed our marks, but beat predicting no change between like cases. Against 24 measured levels of transition metals placed likewise, HSE06 was 0.18 eV off on average (13% of the gap). That passed our check. Against 9 measured levels in insulators, which are less surely assigned, HSE06 gave a value for 7, and was 0.54 eV off on average (8% of the insulator's calculated gap), mostly too low. That missed our marks, but beat predicting no change between like cases. Against 36 measured valence offsets at insulators, HSE06 was 0.73 eV off on average (36% of their size), mostly too low. That missed our marks, but beat predicting no change between like cases. HSE06's isotropic hyperfine couplings were a median of 22% from 9 measured ones. That missed our marks, but beat predicting no change between like cases."], "members": [{"member": "a dangling bond on Si, backed by three Si, at H114, 0.7 Å into the Si from interface 1, the upper (001) face of Si under HfSiO₄", "note": "The stack was built round an H atom at this site, so a larger passivant may have less room than one that was there as the insulator grew.", "HSE06": -4.1, "HISS": -4.35, "r²SCAN": -4.13}, {"member": "a dangling bond on Si, backed by three Si, at H126, 0.6 Å into the Si from interface 2, the lower (001) face of Si under HfSiO₄", "note": "The stack was built round an H atom at this site, so a larger passivant may have less room than one that was there as the insulator grew.", "HSE06": -4.32, "HISS": -4.56, "r²SCAN": -4.35}, {"member": "a dangling bond on Si, backed by two Si and one O, at H108, 0.7 Å into the Si from interface 1, the upper (001) face of Si under HfSiO₄", "note": "The stack was built round an H atom at this site, so a larger passivant may have less room than one that was there as the insulator grew.", "HSE06": -4.52, "HISS": -4.79, "r²SCAN": -4.57}, {"member": "a dangling bond on Si, backed by two Si and one O, at H120, 0.6 Å into the Si from interface 2, the lower (001) face of Si under HfSiO₄", "note": "The stack was built round an H atom at this site, so a larger passivant may have less room than one that was there as the insulator grew. Bare: In r²SCAN charge −1 lies 1.27 eV lower, by its relaxation alone, once the defect has moved to a site nearby, which isn't counted here.", "HSE06": -4.46, "HISS": -4.74, "r²SCAN": -4.49}], "agreement": {"margin": 0.05, "all methods": {"on_each_member's_sign": {"agree": 4, "disagree": 0}, "on_each_pair's_order": {"agree": 5, "disagree": 0, "too_close_to_tell": 1}}, "HISS against HSE06": {"on_each_member's_sign": {"agree": 4, "disagree": 0}, "on_each_pair's_order": {"agree": 5, "disagree": 0, "too_close_to_tell": 1}, "mean_difference": -0.26, "mean_absolute_difference_as_percent_of_the_mean_size": 6.0, "mean_absolute_difference_in_changes_between_members_as_percent_of_their_mean_size": 10.0}, "r²SCAN against HSE06": {"on_each_member's_sign": {"agree": 4, "disagree": 0}, "on_each_pair's_order": {"agree": 6, "disagree": 0}, "mean_difference": -0.035, "mean_absolute_difference_as_percent_of_the_mean_size": 0.8, "mean_absolute_difference_in_changes_between_members_as_percent_of_their_mean_size": 4.3}}}]}